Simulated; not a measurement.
{"formula": "Pd2Te3", "space_group": "R-3m", "property": "band gap", "method": {"name": "HSE06, without phonons or spin–orbit coupling", "program": "dft", "known_error": "In our tests HSE06 closed several narrow gaps, of up to 0.3 eV, and an optical one of 0.75 eV. A zero can also be false where the real crystal has a lower symmetry."}, "notes": ["The calculation keeps the crystal's symmetry, so it could miss a gap that needs orbitals or charges to order, or atoms to pair."], "caution": "The crystal's structure or ground state is in some doubt; see the notes after the results.", "values": {"band_gap_eV": 0.0, "band_gap_with_spin_orbit_eV": null}, "structure": {"cell": {"a": 3.995, "c": 25.081}, "sites": [["Pd", "6c", 0, 0, 0.3991], ["Te", "3a", 0, 0, 0], ["Te", "6c", 0, 0, 0.2138]], "relaxed_in": "r²SCAN+rVV10", "starting_structure": "a calculated one from the Alexandria database"}, "ground_state": {"method": "r²SCAN+rVV10", "program": "dft", "energy_above_hull_meV_per_atom": 48, "band_gap_eV": 0.0, "band_gap_with_spin_orbit_eV": 0.0, "magnetic_order": "none"}, "notes_on_the_results": {"notes": ["HSE06 with spin–orbit coupling wasn't run, since so plain a metal would have no gap with it either.", "The remaining notes are on the crystal's structure and ground state.", "Another structure of this formula, one from OQMD in space group P-3m1, lies 36 meV per atom below the crystal."]}, "run_times": {"this_property": ["HSE06 single point with band energies (5 atoms, 196 k-points, bands at 7 k-points): 30 s on 16 vCPUs (AMD EPYC).", "HSE06 single point (5 atoms, 196 k-points): 13 s on 16 vCPUs (AMD EPYC).", "Together these used 11 vCPU-minutes."]}}